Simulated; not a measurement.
{"formula": "AgCoF3", "space_group": "R-3c", "property": "surface energy and band edges", "of": {"face": "(0 1 -1 2)", "terminations": ["AgF, with F at 1.66 Å beneath it as cut", "F, with Co at 0.32 Å beneath it as cut"]}, "method": {"name": "r²SCAN+U (U = 2.3 eV on Co) on a slab, with HSE06 for the band edges that are marked so", "program": "dft", "known_error": "Magnets with a gap are untested, and on ten faces of other crystals ionisation energies were on average 0.8 eV too low in r²SCAN and 0.4 eV off in HSE06, and up to 1.7 and 1.1 too low. No slab in those tests had a U."}, "notes": ["The slab was started in the crystal's magnetic order, and no other was tried at the face.", "The moments are sizes, for each element's outermost atoms, however deep those lie. Each is within a sphere whose radius is about 0.4 of its atom's shortest bond, so a change in that bond at the face changes the value by that alone.", "The slab's two sides differ, so its energy and stress are their means, and any pair of numbers is in the order of the terminations.", "In the slab's middle, the orbitals that have a U started from the crystal's own filling. Near its faces they went on from a thinner slab's, which had started from that too. The free atoms were slightly shaken. The outer ions' other fillings weren't searched, and one may lie lower.", "The slab is bare and stoichiometric. A learned potential (PET-OMat) chose its cut and starting positions, from which r²SCAN+U relaxed it, with its middle held. A reconstruction may have been missed.", "The remaining notes are on the crystal's structure and ground state.", "In our tests on five chlorides and bromides, the gap in r²SCAN with a U was up to 1.5 eV too narrow. We have tested no fluoride, whose gap may be several eV too narrow.", "r²SCAN+U can choose the wrong magnetic order, or give one to a crystal that really has none."], "caution": "Some of these results are doubtful; see the notes after them.", "values": {"mean_surface_energy_J_per_m2": 0.58, "ionisation_energy_eV": [6.16, 6.11], "electron_affinity_eV": [4.13, 4.08], "ionisation_energy_hse06_eV": [6.62, 6.64], "electron_affinity_hse06_eV": [3.59, 3.61], "mean_tensile_surface_stress_averaged_over_directions_N_per_m": 0.6, "outer_atoms_move_out_from_slab_middle_A": [{"F": -0.06, "Ag": -0.25}, {"F": -0.03}], "moment_within_spheres_of_topmost_atoms_μB": [{"Co": 2.61}, {"Co": 2.58}], "their_moment_within_spheres_in_the_crystal_μB": [{"Co": 2.64}, {"Co": 2.64}]}, "structure": {"cell": {"a": 5.689, "c": 13.441}, "sites": [["Ag", "6a", 0, 0, 0.25], ["Co", "6b", 0, 0, 0], ["F", "18e", 0.4185, 0, 0.25]], "relaxed_in": "r²SCAN+U (U = 2.3 eV on Co)", "starting_structure": "a calculated one from the Alexandria database", "slab": {"atoms": 50, "thickness_A": 19.9, "surface_cell": {"a": 5.56, "b": 5.69, "gamma": 90.0}}}, "ground_state": {"method": "r²SCAN+U", "program": "dft", "energy_above_hull_meV_per_atom": 0, "magnetic_order": "antiferromagnetic"}, "notes_on_the_results": {"notes": ["In HSE06 the crystal and the slab may have their open shells in different states, so its band edges are less sure.", "The cut breaks 6.3 Ag–F (2.38 Å) and 6.3 Co–F (2.04 Å) bonds per nm², besides 12.7 Ag–F (2.82 Å) contacts, for the two new faces together."]}, "run_times": {"this_property": ["The learned potential PET-OMat, first guess at the structure, which DFT may not use (10 atoms): 9 s on 4 vCPUs (Intel Xeon).", "The learned potential PET-OMat, screening and relaxations of candidate slabs, 3 runs (at most 96 atoms): from 2.0 min (1 face) to 2.8 min (13 faces) on 16 vCPUs, summing to 6.9 min.", "r²SCAN+U relaxation in a fixed cell, 9 runs (spin-polarised): from 17 s (10 atoms, 112 k-points, 5 steps) to 2.5 min (60 atoms, 9 k-points, cell with vacuum, 6 steps) on 16 vCPUs (AMD EPYC), summing to 12 min.", "r²SCAN+U single point, 3 runs (10 atoms, spin-polarised): from 16 s to 30 s (both of those: 108 k-points) on 4 vCPUs, summing to 73 s.", "r²SCAN+U single point, 10 runs (spin-polarised, cell with vacuum): from 19 s (30 atoms, 9 k-points) to 86 s (60 atoms, 12 k-points) on 16 vCPUs (AMD EPYC), summing to 8.6 min.", "r²SCAN+U single point with band energies, 3 runs (spin-polarised, cell with vacuum): from 2.5 min (50 atoms, 16 k-points, bands at 38 k-points) to 2.8 min (60 atoms, 12 k-points, bands at 29 k-points) on 16 vCPUs (AMD EPYC), summing to 8.0 min.", "r²SCAN+U single point with band energies (10 atoms, 4×4×4 k-mesh, bands at 1 k-point, spin-polarised): 5 s on 4 vCPUs (AMD EPYC).", "HSE06 single point (10 atoms, 4×4×4 k-mesh, spin-polarised): 27 s on 16 vCPUs (AMD EPYC).", "HSE06 single point, 3 runs (spin-polarised, cell with vacuum): from 69 min (30 atoms, 9 k-points) to 78 min (40 atoms, 6 k-points) on 16 vCPUs (AMD EPYC), summing to 3.6 h.", "Together these used 68 vCPU-hours.", "These runs were for 3 cuts of its faces together."]}}